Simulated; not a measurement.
{"formula": "Pd7InBi2Sb2", "space_group": "C2/m", "property": "orbital make-up of the electronic states", "method": {"name": "r²SCAN, with Löwdin's projections of the states", "program": "our DFT code", "known_error": "In our tests on 61 crystals, our DFT code and VASP agreed within 0.05 eV on a centre and 1 point on a share nine times in ten, but another choice of orbitals often changes a share by 10 to 60% of itself, and typically moves a centre by 0.1 eV, or by 0.3 for an early metal's d and 0.7 for a metal's p."}, "notes": ["Our DFT code projects the states on free atoms' orbitals, made orthogonal by Löwdin's method, and our own script averages over energy, so counts and shares are approximate.", "A shell's centre is the mean energy of the middle 80% of its filled states, over all its element's atoms, and its marks are the means around their 10% and 90% points. Its count includes its share of the bonds, so a formally empty shell has one too.", "Energies are from the Fermi level, and states are counted down to −12 eV, or −17 for In 5s, In 5p, Bi 6s, Bi 6p, Sb 5s and Sb 5p. A shell may have gaps between its marks, so its centre is a mean and needn't be a level. Weight in a distant band can pull a mark far out, and the centre too.", "Densities of states are of both spins, and are converged to about 5%, except beside narrow peaks and in dips. Those at the Fermi level are averaged over about 0.1 eV, so beside a steep edge they take in its tail.", "The rest of the states lies in shells that aren't named, such as most elements' outer s, or in no orbital, as between the atoms. Most metals' empty p shells aren't projected on, so their neighbours' counts and shares take in part of that weight.", "These states are calculated without spin–orbit coupling, which would split Bi 6p, In 5p and Sb 5p."], "structure": {"cell": {"a": 5.722, "b": 5.73, "c": 15.166, "beta": 96.35}, "sites": [["Pd", "2a", 0, 0, 0], ["Pd", "4i", 0.1329, 0, 0.4177], ["Pd", "8j", 0.2112, 0.2501, 0.868], ["In", "2b", 0, 0.5, 0], ["Bi", "4i", 0.3666, 0, 0.59], ["Sb", "4i", 0.0712, 0, 0.2427]], "relaxed_in": "r²SCAN", "starting_structure": "a calculated one from the Alexandria database"}, "values": {"filled_shells": {"Pd 4d": {"electrons_per_atom": 9.3, "centre_eV": -3.07, "lower_mark_eV": -4.7, "upper_mark_eV": -1.5}, "In 5s": {"electrons_per_atom": 1.2, "centre_eV": -5.96, "lower_mark_eV": -7.8, "upper_mark_eV": -0.8}, "In 5p": {"electrons_per_atom": 2.0, "centre_eV": -3.66, "lower_mark_eV": -5.7, "upper_mark_eV": -0.9}, "Bi 6s": {"electrons_per_atom": 1.8, "centre_eV": -10.88, "lower_mark_eV": -12.2, "upper_mark_eV": -4.7}, "Bi 6p": {"electrons_per_atom": 3.0, "centre_eV": -3.02, "lower_mark_eV": -5.5, "upper_mark_eV": -0.5}, "Sb 5s": {"electrons_per_atom": 1.7, "centre_eV": -9.62, "lower_mark_eV": -10.6, "upper_mark_eV": -3.3}, "Sb 5p": {"electrons_per_atom": 3.2, "centre_eV": -3.36, "lower_mark_eV": -5.4, "upper_mark_eV": -0.7}}, "states_at_the_fermi_level_per_eV_per_atom": 0.39, "mean_states_per_eV_per_atom_in_ranges_from_the_fermi_level": {"−1.5 to 0 eV": 0.61, "−0.3 to 0 eV": 0.39, "0 to 0.3 eV": 0.37, "0 to 1.5 eV": 0.41}, "shares_at_the_fermi_level_percent": {"Pd 4d": 30, "Bi 6p": 27, "Sb 5p": 23, "In 5p": 5, "Sb 5s": 2, "In 5s": 2, "Bi 6s": 1, "the rest": 10}, "states_at_the_fermi_level_per_eV_per_atom_of_its_element": {"Pd 4d": 0.2, "In 5s": 0.074, "In 5p": 0.24, "Bi 6s": 0.031, "Bi 6p": 0.63, "Sb 5s": 0.057, "Sb 5p": 0.53}}, "ground_state": {"method": "r²SCAN", "program": "our DFT code", "energy_above_hull_meV_per_atom": 72, "magnetic_order": "none"}, "notes_on_the_results": {"notes": ["Within 1.5 eV of the Fermi level the density of states, per eV and atom and averaged over about 0.1 eV, is highest (0.94) at the lower end of that range. Within 1.5 eV of the Fermi level it is lowest (0.33) at +0.45 eV."]}, "run_times": {"this_property": ["Our DFT code, r²SCAN single point with density of states (12 atoms, 243 k-points, 1,280-point k-mesh for the density of states): 32 s on 16 vCPUs (AMD EPYC)."]}}